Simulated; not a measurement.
{"material": "amorphous Si₅₉Sr₂₄La₁₇ oxynitride with 34% N", "nominal_atomic_percent": {"La": 6.99, "N": 20.02, "O": 38.86, "Si": 24.26, "Sr": 9.87}, "how_its_cells_were_made": "The learned potential PET-MAD-S 1.6 cooled 6 melts of about 100 atoms (starting temperature 4000 to 4300 K) at 88 to 94 K/ps, with its pressure corrected to DFT's, to 45% of their starting temperature, and then to 300 K in a few ps. VASP, in r²SCAN+rVV10 without spin, then relaxed each glass's atoms and volume at 0 K. Springs kept the hot anions from pairing. So fast a quench leaves more disorder than a real glass has, and the composition may really crystallise or unmix.", "cell": "Number 4 of 6. One cell's values scatter about the glass's.", "atoms_in_the_cell": {"La": 7, "N": 19, "O": 38, "Si": 23, "Sr": 10}, "structure": {"method": "A learned potential's quench, last relaxed in r²SCAN+rVV10 by our DFT code.", "cubic_cell_side_angstrom": 11.129, "positions_angstrom": {"La": [[2.93, 8.63, 10.86], [11.0, 6.07, 5.45], [4.34, 2.26, 8.48], [2.99, 8.13, 4.04], [10.59, 6.64, 1.17], [1.63, 10.96, 6.79], [5.34, 9.72, 7.33]], "N": [[9.89, 9.89, 9.57], [2.47, 2.33, 10.41], [5.24, 10.99, 3.2], [4.27, 4.64, 7.39], [7.3, 1.41, 4.52], [2.52, 6.35, 5.82], [7.55, 10.16, 2.93], [5.08, 2.67, 10.93], [7.24, 1.32, 10.05], [3.4, 6.47, 2.45], [5.39, 8.01, 3.33], [6.61, 2.05, 7.31], [9.27, 1.37, 8.31], [5.15, 7.3, 0.52], [0.94, 1.45, 8.48], [7.04, 1.69, 1.71], [8.22, 3.88, 8.79], [0.5, 0.39, 0.1], [1.88, 1.42, 4.97]], "O": [[10.16, 5.74, 9.92], [0.72, 7.21, 7.57], [1.85, 3.81, 6.75], [3.38, 4.1, 1.19], [1.21, 9.71, 4.59], [3.17, 9.96, 1.75], [6.35, 9.49, 5.26], [2.54, 10.69, 9.61], [3.53, 1.47, 1.79], [5.38, 7.21, 6.97], [6.2, 3.74, 5.05], [0.4, 8.71, 0.31], [1.06, 4.81, 2.14], [1.88, 6.17, 0.18], [3.18, 3.86, 4.81], [7.93, 10.11, 7.85], [10.66, 2.55, 2.48], [8.94, 7.95, 2.04], [10.56, 3.71, 7.53], [9.9, 5.08, 3.21], [5.23, 8.81, 9.51], [7.52, 7.53, 10.08], [10.42, 10.49, 6.95], [3.17, 6.87, 8.49], [10.22, 9.95, 3.29], [9.01, 5.78, 6.79], [0.56, 7.53, 3.4], [5.5, 6.07, 9.35], [5.31, 0.03, 0.46], [4.06, 0.52, 6.99], [2.89, 8.84, 6.76], [0.54, 3.87, 4.54], [10.52, 3.17, 9.97], [9.39, 10.34, 0.93], [8.57, 3.36, 5.96], [8.68, 4.25, 0.42], [6.12, 5.57, 2.48], [10.02, 8.22, 5.25]], "Si": [[5.08, 6.82, 2.14], [9.32, 4.36, 10.07], [1.6, 0.9, 10.0], [6.2, 1.51, 0.22], [4.65, 6.17, 7.97], [4.3, 11.11, 1.77], [6.09, 9.48, 3.65], [8.97, 9.51, 2.28], [7.71, 2.09, 8.62], [11.05, 8.83, 4.17], [2.28, 7.4, 7.17], [5.92, 7.47, 10.19], [10.77, 10.09, 10.97], [6.88, 0.69, 3.06], [1.75, 3.01, 5.26], [7.11, 2.58, 5.77], [9.44, 10.76, 8.22], [9.0, 4.24, 7.27], [2.5, 5.42, 1.51], [3.55, 2.62, 0.51], [11.07, 3.98, 3.02], [10.67, 2.31, 8.49], [3.11, 4.8, 6.18]], "Sr": [[9.46, 1.72, 0.54], [7.44, 9.94, 10.47], [1.4, 4.76, 9.27], [1.13, 0.51, 2.71], [8.59, 10.49, 5.42], [6.28, 4.78, 0.14], [9.45, 7.66, 8.43], [7.79, 3.76, 3.02], [4.44, 1.74, 4.77], [6.43, 6.21, 5.06]]}}, "density": {"method": "The volume that VASP's r²SCAN+rVV10 gave after the learned potential's quench.", "known_error": "It was 4% from the measured density (root mean square) in 45 oxide glasses and dense films.", "g_per_cm3": 4.06}, "thermal_conductivity": {"method": "Calculated by the harmonic theory of Allen and Feldman, in r²SCAN+rVV10 without spin, by our plane-wave PAW DFT code. That relaxed the cell's atoms again at its volume, to 0.003 eV/Å, and found its force constants by perturbation theory, at 500 eV and Γ. They were interpolated to 4×4×4 wavevectors, with the long-ranged forces of the Born charges. A mode's diffusivity sums its couplings to the others by the heat flux, and we gave that sum's delta function a Gaussian's standard deviation of 1.3 meV, which is four spacings of the lower half of the modes. The modes have Bose–Einstein statistics, and the structure is frozen at every temperature. Anharmonicity, the long free paths of sound waves, any electrons' heat and a film's interfaces are left out.", "known_error": "It usually reads low, and it failed its check on films. For about 55 bulk oxide glasses at room temperature, it gave a median 0.8 of the measured value, and 0.65 to 1.1 for eight in ten. About a quarter of those were measured as diffusivities, which we multiplied by our own heat capacities. For 19 oxide and nitride films the median was 0.8 too, but that range was 0.5 to 1.6, and it predicted the changes between one laboratory's films no better than assuming none. In–Zn and In–Ga–Zn oxides read 0.45 to 0.75, and no oxide of Hf or Zr could be checked. Other temperatures are nearly unchecked, and the cold values can be much lower still, as Si₃N₄'s was at 100 K.", "cautions": ["Some of these results are doubtful; see the notes after them."], "at_300_k_w_per_m_k": 0.632, "along_x_y_and_z_at_300_k_w_per_m_k": [0.6, 0.586, 0.709], "by_temperature_w_per_m_k": {"100 K": 0.35, "150 K": 0.46, "200 K": 0.536, "250 K": 0.591, "300 K": 0.632, "400 K": 0.687, "500 K": 0.721, "600 K": 0.742}, "notes_on_the_results": {"cautions": ["In this cell, some interpolated modes away from Γ are imaginary, and are left out."]}}, "dielectric_response": {"method": "Perturbation theory in r²SCAN+rVV10 by our DFT code, on a shifted 2×2×2 mesh, with the ions' part from the harmonic modes at Γ. One soft mode can dominate that part in a cell.", "known_error": "These weren't themselves checked against measurements. In 356 oxide cells both constants were a median 2% above those of a method in VASP, whose static constant erred by about 25% against measured oxides. That one was 1.6 to 1.8 times too high for five of nine films with much La or Zr, and only 0.4 to 0.6 of the four highest measured constants, those of Nb₂O₅, SrTa₂O₆, LaLuO₃ and a bismuth borate.", "electronic_dielectric_constant": 3.39, "static_dielectric_constant": 12.6, "mean_born_charges_e": {"La": 3.94, "N": -2.4, "O": -2.02, "Si": 3.03, "Sr": 2.5}}, "run_times": ["r²SCAN+rVV10 relaxation, perturbation theory with a field and Allen–Feldman sums in our DFT code (97 atoms): 441 s on 16 vCPUs (AMD EPYC)."]}